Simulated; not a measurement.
{"material": "amorphous La₀.₈Nb₀.₂O₁.₇ on monolayer WS₂", "family": "amorphous insulators on monolayer channels", "design": {"channel": "WS2", "host": "La", "guest": "Nb", "share": 0.2, "nitrogen": 0}, "what": "one periodic stack of amorphous La₀.₈Nb₀.₂O₁.₇ and monolayer WS₂, with two interfaces", "formula": "La32Nb8W12H8O72S24", "method": "A stack is periodic, with one perfect trigonal prismatic sheet of 12 formula units between the two faces of a film of the insulator. The film was melted and quenched alone by the learned potential PET-MAD, with every mass set to 25 u, and four hydrogens on each face, which extra anions balance (two H₂O in an oxide). Restraints kept it within 21 Å, the anions apart, and each hydrogen on an anion near its face. That potential, with D3's dispersion, laid the sheet on the film and set the stack's height. Then r²SCAN+rVV10 relaxed its atoms for up to about eight steps at Γ, and r²SCAN at one other k-point lined up the sheet and the film's middle by the potentials at their atoms. The insulator's edges are medians over 6 cells of the glass alone, which PET-MAD quenched and r²SCAN relaxed. They are from PBE0 with 1/ε∞ of exact exchange, in one snapshot of PET-MAD's zero-point and 300 K vibrations. The sheet is cut from the 2H crystal, as r²SCAN+rVV10 relaxes that. Its edges are the free sheet's in HSE06, each moved as spin–orbit coupling moves r²SCAN's. The code is our DFT code, but for the crystal, the spin–orbit shifts and the glass's ε∞, which are VASP's.", "check_against_measurements": {"summary": "This method failed its check, against 20 barriers for holes by photoemission on MoS₂ and WS₂ of one or more layers. A change of insulator was 1.31 eV off (root mean square), where 0.5 was allowed and predicting no change gives 1.28. The values were 1.0 eV off, and the worst, one each of TiO₂ and ZnO, 2.5 eV. Three changes of channel on silica were 0.95 eV off, against 0.57. Six conduction edges by internal photoemission were from 0.4 eV too low to 1.4 eV too high. These figures are from before hydrogen was tethered to the anions in the melt. The channel's gap, which the barrier for electrons subtracts, is unchecked, as are the density, the permittivity and the bonds.", "properties": {}}, "caveats": ["The barriers rest on the dipoles of the film's faces, which the potential and the assumed amount of hydrogen set, and the standard errors leave that out. The potential feels no long-range field, and nothing keeps a film unpolarised. So a stack's barriers are for the film's middle, between faces whose own can differ by 2 eV. An insulator that is grown on a sheet may meet it quite differently, and its screening of the sheet's gap isn't included.", "A stack has a gap if r²SCAN gives it over 0.3 eV at its one k-point. The others are averaged in, and the mean is unsound if they are the majority.", "By our own rule, a cell is partly crystallised if its cations' strongest Bragg peak is over half a perfect crystal's. Glassy ones have 0.15 to 0.4 of it, and some lie between.", "The hybrid's gaps of these glasses can miss those of real films by about 2 eV either way. Silica's is 9.9 eV against a measured 8.9 (Afanas'ev and Stesmans, 2000).", "The quick quench leaves defects in some films, such as molecules of water, or silicon with under four anions."], "this_stack": {"electron_barrier_ev": 3.218, "hole_barrier_ev": 0.122, "r2scan_gap_at_one_k_point_ev": 1.442}, "mean_of_all_stacks": {"electron_barrier_ev": 3.035, "hole_barrier_ev": 0.305, "percent_with_a_gap": 100.0}, "partly_crystallised": false, "strongest_bragg_peak_of_the_cations": 0.335, "closest_pair_across_without_hydrogen": {"atoms": "S–O", "angstrom": 2.83}, "hydrogens_on_no_anion": 0, "oxygens_with_two_or_more_hydrogens": 0, "quench_ps": 15.3, "structure_from_learned_potential": {"lattice_angstrom": [[10.97, 0.0, 0.0], [-5.485, 9.5, 0.0], [0.0, 0.0, 25.009]], "sites_fractional": [["W", 0.1766, 0.6761, 0.058], ["S", 0.8425, 0.3425, 0.9952], ["S", 0.8428, 0.3411, 0.1196], ["W", 0.3419, 0.0078, 0.0573], ["S", 0.0095, 0.6756, 0.9959], ["S", 0.0096, 0.675, 0.1212], ["W", 0.1768, 0.1762, 0.0572], ["S", 0.8445, 0.8435, 0.9985], ["S", 0.8415, 0.8427, 0.1206], ["W", 0.3428, 0.5082, 0.057], ["S", 0.0094, 0.1755, 0.9947], ["S", 0.0116, 0.1765, 0.1198], ["W", 0.5098, 0.8432, 0.0576], ["S", 0.1761, 0.5093, 0.9951], ["S", 0.1768, 0.5084, 0.12], ["W", 0.5093, 0.3429, 0.0575], ["S", 0.1743, 0.0076, 0.9954], ["S", 0.1776, 0.0112, 0.1202], ["W", 0.6751, 0.6743, 0.0587], ["S", 0.3437, 0.3428, 0.9942], ["S", 0.3437, 0.3426, 0.1192], ["W", 0.8427, 0.0109, 0.0582], ["S", 0.5108, 0.6769, 0.9952], ["S", 0.5077, 0.6742, 0.1194], ["W", 0.6761, 0.1743, 0.0575], ["S", 0.3429, 0.8419, 0.9947], ["S", 0.3434, 0.8432, 0.1203], ["W", 0.8432, 0.5092, 0.0582], ["S", 0.5104, 0.1763, 0.9953], ["S", 0.5079, 0.1749, 0.1187], ["W", 0.0108, 0.8418, 0.059], ["S", 0.677, 0.5094, 0.9961], ["S", 0.6761, 0.5079, 0.1209], ["W", 0.0102, 0.3419, 0.0574], ["S", 0.6764, 0.0086, 0.9949], ["S", 0.6755, 0.0087, 0.1207], ["O", 0.2366, 0.0484, 0.7768], ["La", 0.4647, 0.9691, 0.6739], ["La", 0.5252, 0.3925, 0.4818], ["La", 0.2892, 0.4159, 0.6069], ["La", 0.2763, 0.0746, 0.577], ["La", 0.8017, 0.1714, 0.3983], ["O", 0.2892, 0.2887, 0.4437], ["O", 0.8551, 0.2529, 0.4971], ["O", 0.3141, 0.666, 0.34], ["La", 0.1166, 0.3716, 0.4838], ["O", 0.9119, 0.1842, 0.2434], ["O", 0.8168, 0.7358, 0.6737], ["O", 0.3408, 0.1597, 0.8777], ["La", 0.7289, 0.5843, 0.7458], ["Nb", 0.6613, 0.7552, 0.5195], ["O", 0.5117, 0.4073, 0.7902], ["O", 0.0973, 0.9897, 0.4044], ["O", 0.1584, 0.3047, 0.69], ["O", 0.1339, 0.8977, 0.513], ["La", 0.5284, 0.8018, 0.4026], ["La", 0.5904, 0.369, 0.8718], ["O", 0.8366, 0.9133, 0.569], ["La", 0.7944, 0.935, 0.2704], ["O", 0.8202, 0.5663, 0.886], ["O", 0.6985, 0.9623, 0.6769], ["O", 0.6461, 0.6193, 0.5727], ["O", 0.329, 0.1439, 0.3568], ["La", 0.6007, 0.0471, 0.5221], ["O", 0.6765, 0.3533, 0.7063], ["O", 0.6598, 0.4444, 0.285], ["La", 0.6165, 0.3868, 0.6189], ["La", 0.9774, 0.9987, 0.4855], ["O", 0.0207, 0.1822, 0.4169], ["O", 0.3983, 0.8393, 0.4719], ["O", 0.7232, 0.9585, 0.3494], ["O", 0.1425, 0.4908, 0.7684], ["O", 0.7137, 0.2255, 0.5913], ["La", 0.93, 0.7531, 0.591], ["La", 0.0897, 0.0554, 0.841], ["O", 0.9874, 0.0733, 0.7483], ["O", 0.8508, 0.9657, 0.8569], ["O", 0.3014, 0.855, 0.7388], ["O", 0.6361, 0.1807, 0.2311], ["La", 0.0914, 0.5627, 0.6756], ["O", 0.3348, 0.6442, 0.6403], ["O", 0.8792, 0.5115, 0.6141], ["O", 0.0043, 0.6187, 0.2985], ["O", 0.8871, 0.2238, 0.7975], ["O", 0.3414, 0.7353, 0.8527], ["O", 0.8372, 0.7486, 0.4924], ["O", 0.3201, 0.9429, 0.2813], ["La", 0.3749, 0.5542, 0.274], ["Nb", 0.1169, 0.5897, 0.3481], ["La", 0.3998, 0.561, 0.8109], ["O", 0.1409, 0.8564, 0.8724], ["O", 0.9082, 0.773, 0.8028], ["Nb", 0.7599, 0.2774, 0.75], ["O", 0.5542, 0.8118, 0.5619], ["O", 0.6076, 0.0911, 0.7575], ["O", 0.5468, 0.0513, 0.3935], ["O", 0.0418, 0.5494, 0.5158], ["O", 0.7159, 0.9286, 0.4701], ["La", 0.3556, 0.2631, 0.7276], ["O", 0.9764, 0.6244, 0.7371], ["La", 0.002, 0.616, 0.829], ["La", 0.771, 0.7429, 0.8862], ["O", 0.1287, 0.7434, 0.3889], ["La", 0.088, 0.881, 0.3136], ["O", 0.0284, 0.3701, 0.594], ["La", 0.3079, 0.974, 0.4366], ["Nb", 0.6911, 0.5714, 0.3387], ["O", 0.5452, 0.5731, 0.8766], ["O", 0.0974, 0.4445, 0.2849], ["Nb", 0.0614, 0.2938, 0.7575], ["Nb", 0.8767, 0.3807, 0.56], ["O", 0.1348, 0.7714, 0.633], ["La", 0.8559, 0.3876, 0.2508], ["O", 0.0529, 0.0929, 0.3101], ["La", 0.3775, 0.9696, 0.8206], ["O", 0.5598, 0.7692, 0.2388], ["O", 0.7076, 0.494, 0.4026], ["O", 0.0768, 0.9975, 0.6379], ["O", 0.7775, 0.4028, 0.8042], ["O", 0.1054, 0.1862, 0.548], ["La", 0.7548, 0.9617, 0.7729], ["La", 0.5942, 0.7276, 0.6509], ["O", 0.421, 0.3247, 0.5655], ["O", 0.4936, 0.4711, 0.6719], ["La", 0.9403, 0.1017, 0.6305], ["O", 0.7522, 0.4422, 0.5177], ["La", 0.5265, 0.16, 0.3149], ["Nb", 0.0919, 0.2629, 0.2738], ["O", 0.4571, 0.1488, 0.4938], ["O", 0.7754, 0.2799, 0.3265], ["O", 0.0243, 0.4576, 0.401], ["O", 0.2358, 0.3492, 0.3356], ["O", 0.9105, 0.3069, 0.7027], ["O", 0.9695, 0.8793, 0.2345], ["O", 0.4101, 0.1503, 0.6606], ["Nb", 0.1918, 0.1919, 0.3831], ["La", 0.9269, 0.6152, 0.457], ["O", 0.2333, 0.3298, 0.226], ["La", 0.0786, 0.8721, 0.715], ["O", 0.5951, 0.7143, 0.7601], ["O", 0.5851, 0.1419, 0.8696], ["O", 0.5507, 0.6384, 0.4638], ["O", 0.2029, 0.2965, 0.8033], ["O", 0.8358, 0.753, 0.3278], ["O", 0.4165, 0.9621, 0.5832], ["O", 0.5384, 0.6008, 0.3407], ["La", 0.2837, 0.7248, 0.5536], ["O", 0.3002, 0.5266, 0.5301], ["H", 0.0191, 0.9145, 0.2012], ["H", 0.3381, 0.8874, 0.2562], ["H", 0.5863, 0.1596, 0.1975], ["H", 0.5514, 0.774, 0.2003], ["H", 0.3538, 0.7397, 0.891], ["H", 0.6765, 0.1492, 0.8687], ["H", 0.1632, 0.8546, 0.9096], ["H", 0.336, 0.1312, 0.9145]]}, "structure_after_r2scan": {"lattice_angstrom": [[10.97, 0.0, 0.0], [-5.485, 9.5, 0.0], [0.0, 0.0, 25.009]], "sites_fractional": [["W", 0.1712, 0.6921, 0.0553], ["S", 0.8377, 0.3593, 0.9922], ["S", 0.8383, 0.3579, 0.1176], ["W", 0.3369, 0.0249, 0.0547], ["S", 0.0038, 0.6914, 0.9928], ["S", 0.0052, 0.6915, 0.1189], ["W", 0.1718, 0.1932, 0.0545], ["S", 0.8392, 0.8595, 0.9934], ["S", 0.8362, 0.8592, 0.1178], ["W", 0.338, 0.5251, 0.0537], ["S", 0.0048, 0.1925, 0.9915], ["S", 0.0058, 0.1926, 0.1174], ["W", 0.5055, 0.8595, 0.0548], ["S", 0.1706, 0.5259, 0.9916], ["S", 0.1723, 0.5251, 0.1175], ["W", 0.5042, 0.36, 0.0544], ["S", 0.1685, 0.0238, 0.9926], ["S", 0.172, 0.027, 0.1179], ["W", 0.6703, 0.6915, 0.0551], ["S", 0.3378, 0.3588, 0.9907], ["S", 0.3391, 0.36, 0.1166], ["W", 0.838, 0.0268, 0.0548], ["S", 0.5053, 0.6933, 0.9914], ["S", 0.5029, 0.6905, 0.117], ["W", 0.6716, 0.1913, 0.055], ["S", 0.3379, 0.8586, 0.9921], ["S", 0.3385, 0.8594, 0.1178], ["W", 0.8383, 0.5257, 0.0557], ["S", 0.5057, 0.1923, 0.9927], ["S", 0.503, 0.1924, 0.1165], ["W", 0.0044, 0.8576, 0.0561], ["S", 0.6729, 0.5261, 0.9928], ["S", 0.6702, 0.5252, 0.1183], ["W", 0.0052, 0.3587, 0.0547], ["S", 0.6718, 0.026, 0.9916], ["S", 0.6719, 0.0253, 0.118], ["O", 0.2476, 0.0468, 0.7765], ["La", 0.4593, 0.9558, 0.675], ["La", 0.5286, 0.3931, 0.4848], ["La", 0.2935, 0.4142, 0.6084], ["La", 0.2805, 0.0701, 0.5779], ["La", 0.803, 0.1664, 0.4001], ["O", 0.2977, 0.2816, 0.4404], ["O", 0.8601, 0.2483, 0.4982], ["O", 0.3115, 0.6555, 0.3406], ["La", 0.1202, 0.3677, 0.4841], ["O", 0.9102, 0.1717, 0.2411], ["O", 0.8181, 0.735, 0.6745], ["O", 0.3429, 0.1569, 0.8812], ["La", 0.7295, 0.579, 0.7449], ["Nb", 0.665, 0.7526, 0.5153], ["O", 0.5135, 0.4056, 0.7937], ["O", 0.0975, 0.9844, 0.4044], ["O", 0.1654, 0.3091, 0.6921], ["O", 0.1328, 0.89, 0.5141], ["La", 0.5253, 0.7992, 0.4015], ["La", 0.5928, 0.3605, 0.8719], ["O", 0.8335, 0.9081, 0.5697], ["La", 0.7943, 0.9234, 0.2736], ["O", 0.8211, 0.5692, 0.8859], ["O", 0.6929, 0.9501, 0.6796], ["O", 0.646, 0.6113, 0.5683], ["O", 0.3197, 0.1252, 0.3509], ["La", 0.6048, 0.0439, 0.5234], ["O", 0.6738, 0.3451, 0.7089], ["O", 0.6658, 0.4426, 0.284], ["La", 0.6218, 0.3796, 0.6201], ["La", 0.9814, 0.9972, 0.4853], ["O", 0.026, 0.1811, 0.4147], ["O", 0.3975, 0.8348, 0.4715], ["O", 0.7254, 0.9566, 0.35], ["O", 0.1397, 0.486, 0.7724], ["O", 0.7204, 0.2228, 0.5922], ["La", 0.9337, 0.7489, 0.5903], ["La", 0.0933, 0.0441, 0.8407], ["O", 0.992, 0.0727, 0.7478], ["O", 0.8598, 0.9695, 0.8612], ["O", 0.2976, 0.8383, 0.7419], ["O", 0.6314, 0.1756, 0.2272], ["La", 0.0958, 0.559, 0.6776], ["O", 0.3415, 0.6471, 0.6409], ["O", 0.8829, 0.5082, 0.6153], ["O", 0.0029, 0.6102, 0.2979], ["O", 0.8873, 0.2182, 0.7995], ["O", 0.3387, 0.7245, 0.8572], ["O", 0.839, 0.747, 0.4909], ["O", 0.3209, 0.9184, 0.2807], ["La", 0.3748, 0.5489, 0.2748], ["Nb", 0.1139, 0.5823, 0.3486], ["La", 0.3954, 0.5442, 0.8206], ["O", 0.1519, 0.8527, 0.874], ["O", 0.9297, 0.7853, 0.803], ["Nb", 0.7609, 0.271, 0.7518], ["O", 0.555, 0.8059, 0.5588], ["O", 0.6067, 0.0842, 0.76], ["O", 0.5443, 0.0421, 0.393], ["O", 0.0452, 0.5462, 0.5161], ["O", 0.7192, 0.9269, 0.4686], ["La", 0.3587, 0.2615, 0.7284], ["O", 0.9731, 0.6185, 0.7373], ["La", 0.0087, 0.6168, 0.8277], ["La", 0.7555, 0.7352, 0.8759], ["O", 0.1298, 0.7387, 0.3882], ["La", 0.0934, 0.8767, 0.3136], ["O", 0.0357, 0.371, 0.5952], ["La", 0.3099, 0.9731, 0.4378], ["Nb", 0.6957, 0.5676, 0.3384], ["O", 0.522, 0.5405, 0.89], ["O", 0.092, 0.4315, 0.2866], ["Nb", 0.0626, 0.2895, 0.7595], ["Nb", 0.8831, 0.3796, 0.5604], ["O", 0.1399, 0.7697, 0.6342], ["La", 0.8521, 0.3791, 0.2536], ["O", 0.0526, 0.0858, 0.308], ["La", 0.3811, 0.9601, 0.8207], ["O", 0.5448, 0.7813, 0.2408], ["O", 0.7074, 0.4904, 0.4031], ["O", 0.0776, 0.994, 0.6373], ["O", 0.7809, 0.3971, 0.8062], ["O", 0.1084, 0.184, 0.5475], ["La", 0.7601, 0.9624, 0.7729], ["La", 0.6017, 0.7268, 0.6433], ["O", 0.4234, 0.3199, 0.5687], ["O", 0.5092, 0.4792, 0.6757], ["La", 0.9425, 0.0989, 0.6306], ["O", 0.7579, 0.4403, 0.5187], ["La", 0.5203, 0.1398, 0.3139], ["Nb", 0.0914, 0.2557, 0.2709], ["O", 0.4615, 0.1464, 0.4955], ["O", 0.7684, 0.2674, 0.3267], ["O", 0.0177, 0.4513, 0.4016], ["O", 0.2425, 0.3416, 0.3316], ["O", 0.9107, 0.2982, 0.7044], ["O", 0.9663, 0.8652, 0.2319], ["O", 0.4088, 0.1422, 0.6628], ["Nb", 0.1926, 0.1857, 0.3809], ["La", 0.9305, 0.6119, 0.4567], ["O", 0.2315, 0.3291, 0.2216], ["La", 0.0823, 0.8716, 0.7151], ["O", 0.6237, 0.7147, 0.7908], ["O", 0.5855, 0.1289, 0.8757], ["O", 0.5515, 0.6348, 0.4606], ["O", 0.2029, 0.2899, 0.8059], ["O", 0.8431, 0.7489, 0.3286], ["O", 0.4202, 0.9577, 0.5844], ["O", 0.5481, 0.606, 0.3365], ["La", 0.2851, 0.7202, 0.5537], ["O", 0.3043, 0.5207, 0.5308], ["H", 0.026, 0.9211, 0.2029], ["H", 0.3427, 0.8492, 0.2674], ["H", 0.5696, 0.1572, 0.1973], ["H", 0.5263, 0.8298, 0.2127], ["H", 0.3565, 0.7364, 0.8952], ["H", 0.6774, 0.1386, 0.8708], ["H", 0.1779, 0.8445, 0.9101], ["H", 0.3414, 0.1103, 0.9141]]}, "definitions": "The barrier for holes is the channel's valence edge less the insulator's, and that for electrons is the insulator's conduction edge less the channel's. By our own rule, the glass's valence edge passes over one filled level for every 20 anions, which in oxides usually puts it 0.2 to 0.7 eV under the highest, and with nitrogen can put it further. Its conduction edge passes over up to as many empty levels that are spread over fewer than ten atoms.", "run_times": ["r²SCAN and HSE06 on the channel in our DFT code, 2 runs (3 to 12 atoms): 22 to 28 s each on 16 vCPUs (AMD EPYC, Intel Xeon).", "melt, quench and vibrations of the glass with PET-MAD, 6 runs (92 atoms): 1,123 to 1,785 s each on 4 vCPUs (AMD EPYC, Intel Xeon).", "r²SCAN relaxation of the glass in our DFT code, 6 runs (92 atoms): 192 to 1,268 s each on 16 vCPUs (AMD EPYC, Intel Xeon).", "levels of the glass in our DFT code, once with HSE06 and twice with dielectric-dependent PBE0, 6 runs (92 atoms): 231 to 415 s each on 16 vCPUs (AMD EPYC, Intel Xeon).", "melt and quench of the film with PET-MAD, 16 runs (120 atoms): 794 to 2,094 s each on 4 vCPUs (AMD EPYC, Intel Xeon).", "relaxation of the sheet on the film with PET-MAD and D3, 16 runs (156 atoms): 284 to 570 s each on 4 vCPUs (AMD EPYC, Intel Xeon).", "r²SCAN+rVV10 relaxation of the stack in our DFT code, 16 runs (156 atoms): 83 to 172 s each on 16 vCPUs (AMD EPYC, Intel Xeon)."]}